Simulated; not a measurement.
{"formula": "Zr2MoO4(PO4)2", "space_group": "Pbcn", "property": "lattice thermal conductivity", "of": {"temperature_K": 600}, "method": {"name": "the phonons' Boltzmann equation with three-phonon, four-phonon and isotope scattering, and wave-like tunnelling between branches, on forces from r²SCAN", "program": "The DFT code, phono3py 4.13 and FourPhonon 1.3, with our own scripts for the force constants", "known_error": "In our tests near 300 K, some in PBEsol, crystals that were too anharmonic for this method or had imaginary modes came out at 0.3 to 4 times the measured value."}, "notes": ["The crystal is taken as perfectly ordered, and any mixing of its elements on one kind of site, as in a solid solution, would usually lower the conductivity, and greatly if their masses differ widely.", "An element's sites are numbered in the order in which the structure lists them.", "Wavevectors q are in the reciprocal axes of the conventional cell.", "The remaining notes are on the crystal's structure and ground state.", "In a wide-gap oxide of Ti, V, Nb, Ta, Mo or W, the gap in r²SCAN is typically 0 to 15% below the measured edge of absorption, by our tests."], "caution": "Some of these results are doubtful; see the notes after them.", "values": {"conductivity_W_per_m_K": null}, "structure": {"cell": {"a": 12.383, "b": 9.231, "c": 9.392}, "sites": [["Zr", "8d", 0.1301, 0.2263, 0.0473], ["Mo", "4c", 0, 0.5377, 0.25], ["P", "8d", 0.1436, 0.1164, 0.3942], ["O", "8d", 0.0284, 0.1699, 0.4173], ["O", "8d", 0.0693, 0.3514, 0.8723], ["O", "8d", 0.0935, 0.4263, 0.1609], ["O", "8d", 0.1514, 0.0457, 0.9278], ["O", "8d", 0.1762, 0.141, 0.2382], ["O", "8d", 0.2202, 0.1992, 0.493]], "relaxed_in": "r²SCAN", "starting_structure": "a calculated one from the Materials Project"}, "ground_state": {"method": "r²SCAN", "program": "dft", "energy_above_hull_meV_per_atom": 0, "magnetic_order": "none"}, "notes_on_the_results": {"notes": ["The conductivity isn't settled, since the calculation gives its phonons a mean width of 19.0% of their frequencies, counting none as over 100%, which is too wide for the method, whose limit is 8%. That width may be the method's error, since the crystal has stiff bonds, with phonons up to 1213 cm⁻¹, and where such bonds swing, as in a molecular ion, this method can overstate four-phonon scattering. Without four-phonon scattering, whose calculated rates are unsure once they are so high, the mean width would be 6.3%. The fitted force constants give no imaginary phonon.", "The solution itself came to 1.02 W/(m K), as a mean over directions. That and the figures below may be far off, and count as no values. In our tests, crystals that were too anharmonic mostly came out at 0.4 to 0.9 times their measured conductivities, but CuI at 4 times. The force constants were fitted to the forces in 36 randomly displaced supercells, with Born charges found by perturbation theory with r²SCAN.", "By direction, the solution came to 1.00 W/(m K) along a, 1.03 along b and 1.04 along c. These values by direction aren't settled, since the mesh of phonons is too coarse for them.", "The heat capacity is 2.29 MJ/(m³ K). In displacements as large as classical thermal motion's, the cubic forces are 19% of the harmonic ones. The strongest bonds set that figure, which says little of a loosely held atom. Over all the modes, most of which carry little heat, the phonons' widths are on average 19.0% of their frequencies, and would be 6.3% without four-phonon scattering. Four-phonon collisions make 46% of the scattering of those that carry the heat.", "Half of the heat is carried by phonons below 117 cm⁻¹, and nine tenths below 827, in a spectrum that reaches 1213 and whose widest gap runs from 651 to 817. Half is carried by free paths of over 0.41 nm, in modes that hold 4.0% of the heat capacity. Half is carried by phonons that are faster than 1.6 km/s, and half by those that live longer than 0.28 ps. These medians follow whichever modes still carry the heat, so more scattering can raise them.", "By frequency, in steps of 100 cm⁻¹ from zero, the shares of the heat are 43, 22, 12, 9, 2, 2, 1, 0 and 7%, with 3% above 900. By branch, counted from the lowest at each wavevector, the first 6 carry 8, 10, 2, 4, 5 and 2%, and the other 198 together 70%.", "These are the 8 modes with the largest shares of the heat on this mesh of 75 wavevectors, each with its number of equivalent wavevectors, its frequency, speed and lifetime, and their joint share: branch 2 at q = (0, 1/5, 0), ×2, 26 cm⁻¹, 3.4 km/s, 2.5 ps, 3.8%; branch 4 at q = (0, 0, 1/5), ×2, 44 cm⁻¹, 4.7 km/s, 1.1 ps, 3.3%; branch 2 at q = (0, 0, 1/5), ×2, 27 cm⁻¹, 3.5 km/s, 1.9 ps, 3.2%; branch 5 at q = (0, 1/5, 0), ×2, 44 cm⁻¹, 5.2 km/s, 0.83 ps, 3.1%; branch 1 at q = (0, 1/5, 0), ×2, 21 cm⁻¹, 3.0 km/s, 2.1 ps, 2.5%; branch 1 at q = (0, 0, 1/5), ×2, 20 cm⁻¹, 2.4 km/s, 1.8 ps, 1.4%; branch 2 at q = (1/3, 1/5, 0), ×4, 33 cm⁻¹, 2.1 km/s, 0.97 ps, 1.2%; branch 1 at q = (0, 1/5, 1/5), ×4, 29 cm⁻¹, 2.8 km/s, 0.65 ps, 1.2%. The modes nearest Γ also stand for the longer waves that the mesh misses, so their shares, and those of the lowest frequencies, depend on the mesh. The four-phonon rates are sampled at random, so the lifetime and share of a mode that is scattered mostly that way can be far off.", "It would be 21% higher without four-phonon scattering, the same with one isotope of each element, and the same by relaxation times, which treat every collision as resisting the flow. Tunnelling between modes gives 88% of it, or 0.90 W/(m K), which is left out of the shares of the heat above. In grains of 100 nm, whose walls scatter every phonon, it is 1.02 W/(m K), or 100% as much. That includes 0.90 W/(m K) of tunnelling, which was calculated again with the walls' scattering added to the modes' widths. Of the heat in those grains, tunnelling aside, half is carried below 119 cm⁻¹ and nine tenths below 827, and the lowest three branches carry 19%. Tunnelling isn't calculated again for the mean values without four-phonon scattering and with one isotope of each element, but is held at 0.90 W/(m K).", "By the fitted force constants, the lowest optical mode at Γ is 28 cm⁻¹, with 90% of its kinetic energy on O (23% on O2 and 20% on O4); and the lowest mode of the waves that double the cell, at q = (1/2, 0, 1/2), is 32 cm⁻¹, with 60% of its kinetic energy on O (19% on O2), 19% on Zr and 15% on Mo. Under 40 cm⁻¹ the fit can be off by tens of cm⁻¹, and can hide a weak instability. A mode can be low because its atoms are heavy, so these shares needn't show which atom is held most loosely.", "At 600 K its phonons are strongly damped. Heat then also shifts their frequencies, which is left out, and can change the value by a third or more. The widths and the four-phonon share may be too high, and the conductivity too low, since the crystal has stiff bonds, with phonons up to 1213 cm⁻¹, and where such bonds swing, as in a molecular ion, this method can overstate four-phonon scattering.", "A separate calculation of its harmonic spectrum, by frozen waves, found no imaginary mode at its own wavevectors."]}, "run_times": {"this_property": ["Drawing of randomly displaced supercells: 7 s on 4 vCPUs (AMD EPYC).", "r²SCAN single point, 40 runs: from 19 s (204 atoms, 1 k-point) to 1.9 min (340 atoms, 2 k-points) on 16 vCPUs (AMD EPYC), summing to 33 min.", "r²SCAN DFPT permittivity and Born charges with their ground state (68 atoms, 8 k-points, further k-points of its own for the field's response): 77 s on 16 vCPUs (AMD EPYC).", "phono3py and FourPhonon, phonon Boltzmann transport with three-phonon scattering and randomly sampled four-phonon processes, after a fit of force constants to given forces (68 atoms, 75 three-phonon q-points): 21 min on 16 vCPUs (AMD EPYC).", "Together these used 15 vCPU-hours."]}}